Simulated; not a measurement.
{"formula": "CaAl2SiO6", "space_group": "Cc", "property": "infrared spectrum", "method": {"name": "r²SCAN, from the harmonic vibrations at Γ and the Born charges", "program": "dft", "known_error": "In our tests of r²SCAN on 200 measured infrared and Raman lines of 41 crystals, half of the frequencies were within 1.6% and nine in ten within 7%, soft ones worst, but no intensity was compared with a measurement."}, "notes": ["By symmetry, the optical modes are 28A′ + 29A″, seen in both Raman and infrared spectra.", "Only a few kinds of bond are examined in naming a mode's motion, so it may also stretch others.", "The lines are at their harmonic, transverse frequencies. Stability away from Γ wasn't calculated. Intensities are areas, averaged over directions and for a mole of the formula as it's written. A relative one has the largest as 100. Brackets give the direction of the field that is absorbed. Only the main shares of the kinetic energy are given.", "The remaining notes are on the crystal's structure and ground state.", "The gap in r²SCAN is typically 20 to 30% too narrow, by our tests."], "caution": "The crystal's structure or ground state is in some doubt; see the notes after the results.", "structure": {"cell": {"a": 9.631, "b": 8.631, "c": 5.268, "beta": 105.91}, "sites": [["Ca", "4a", 0, 0.1866, 0], ["Al", "4a", 0.0081, 0.4107, 0.5208], ["Al", "4a", 0.2972, 0.402, 0.9695], ["Si", "4a", 0.2223, 0.0963, 0.5418], ["O", "4a", 0.1065, 0.4266, 0.8833], ["O", "4a", 0.1402, 0.2576, 0.4626], ["O", "4a", 0.1626, 0.0111, 0.7714], ["O", "4a", 0.3737, 0.4742, 0.7329], ["O", "4a", 0.3719, 0.2226, 0.0802], ["O", "4a", 0.3973, 0.0898, 0.634]], "relaxed_in": "r²SCAN", "starting_structure": "a calculated one from the Materials Project"}, "values": {"infrared_active_lines": 57, "strongest_line_cm-1": 749, "its_intensity_km_per_mol": 873, "total_intensity_km_per_mol": 7500, "highest_polar_longitudinal_frequency_cm-1": 1091, "lines": [{"frequency_cm-1": 142, "symmetry": "A″ (∥ b)", "relative_intensity": 0, "raman_active": true, "kinetic_energy": "Ca 70%"}, {"frequency_cm-1": 154, "symmetry": "A′ (⊥ b)", "relative_intensity": 7, "raman_active": true, "kinetic_energy": "O 45%, Ca 27%, Si 16%"}, {"frequency_cm-1": 175, "symmetry": "A′ (⊥ b)", "relative_intensity": 4, "raman_active": true, "kinetic_energy": "O 65%, Ca 17%"}, {"frequency_cm-1": 187, "symmetry": "A′ (⊥ b)", "relative_intensity": 4, "raman_active": true, "kinetic_energy": "O 54%, Al 22%, Ca 18%"}, {"frequency_cm-1": 201, "symmetry": "A″ (∥ b)", "relative_intensity": 2, "raman_active": true, "kinetic_energy": "Ca 51%, O 31%"}, {"frequency_cm-1": 207, "symmetry": "A′ (⊥ b)", "relative_intensity": 1, "raman_active": true, "kinetic_energy": "Ca 58%, O 22%"}, {"frequency_cm-1": 207, "symmetry": "A″ (∥ b)", "relative_intensity": 0, "raman_active": true, "kinetic_energy": "O 67%, Ca 20%"}, {"frequency_cm-1": 232, "symmetry": "A′ (⊥ b)", "relative_intensity": 3, "raman_active": true, "kinetic_energy": "O 63%, Ca 18%"}, {"frequency_cm-1": 239, "symmetry": "A″ (∥ b)", "relative_intensity": 0, "raman_active": true, "kinetic_energy": "Al 34%, O 28%, Ca 28%"}, {"frequency_cm-1": 249, "symmetry": "A″ (∥ b)", "relative_intensity": 11, "raman_active": true, "kinetic_energy": "Ca 49%, O 28%, Al 20%"}, {"frequency_cm-1": 267, "symmetry": "A′ (⊥ b)", "relative_intensity": 16, "raman_active": true, "kinetic_energy": "Ca 53%, O 31%, Al 15%"}, {"frequency_cm-1": 268, "symmetry": "A″ (∥ b)", "relative_intensity": 21, "raman_active": true, "kinetic_energy": "O 62%, Al 19%"}, {"frequency_cm-1": 272, "symmetry": "A′ (⊥ b)", "relative_intensity": 9, "raman_active": true, "kinetic_energy": "Al 45%, O 32%, Ca 19%"}, {"frequency_cm-1": 278, "symmetry": "A″ (∥ b)", "relative_intensity": 2, "raman_active": true, "kinetic_energy": "O 67%, Ca 23%"}, {"frequency_cm-1": 294, "symmetry": "A′ (⊥ b)", "relative_intensity": 8, "raman_active": true, "kinetic_energy": "O 56%, Al 34%"}, {"frequency_cm-1": 315, "symmetry": "A″ (∥ b)", "relative_intensity": 1, "raman_active": true, "kinetic_energy": "O 79%"}, {"frequency_cm-1": 325, "symmetry": "A″ (∥ b)", "relative_intensity": 4, "raman_active": true, "kinetic_energy": "O 75%, Al 21%"}, {"frequency_cm-1": 326, "symmetry": "A′ (⊥ b)", "relative_intensity": 11, "raman_active": true, "kinetic_energy": "O 62%, Ca 18%"}, {"frequency_cm-1": 336, "symmetry": "A′ (⊥ b)", "relative_intensity": 7, "raman_active": true, "kinetic_energy": "O 50%, Al 38%"}, {"frequency_cm-1": 340, "symmetry": "A″ (∥ b)", "relative_intensity": 0, "raman_active": true, "kinetic_energy": "O 59%, Al 32%"}, {"frequency_cm-1": 344, "symmetry": "A′ (⊥ b)", "relative_intensity": 30, "raman_active": true, "kinetic_energy": "O 64%, Al 21%"}, {"frequency_cm-1": 358, "symmetry": "A′ (⊥ b)", "relative_intensity": 22, "raman_active": true, "kinetic_energy": "O 64%, Al 23%"}, {"frequency_cm-1": 367, "symmetry": "A″ (∥ b)", "relative_intensity": 5, "raman_active": true, "kinetic_energy": "O 61%, Al 35%"}, {"frequency_cm-1": 376, "symmetry": "A″ (∥ b)", "relative_intensity": 4, "raman_active": true, "kinetic_energy": "O 63%, Al 23%"}, {"frequency_cm-1": 377, "symmetry": "A′ (⊥ b)", "relative_intensity": 5, "raman_active": true, "kinetic_energy": "O 89%"}, {"frequency_cm-1": 392, "symmetry": "A′ (⊥ b)", "relative_intensity": 11, "raman_active": true, "kinetic_energy": "O 85%"}, {"frequency_cm-1": 409, "symmetry": "A′ (⊥ b)", "relative_intensity": 31, "raman_active": true, "kinetic_energy": "O 68%, Al 21%"}, {"frequency_cm-1": 414, "symmetry": "A″ (∥ b)", "relative_intensity": 5, "raman_active": true, "kinetic_energy": "O 73%, Al 20%"}, {"frequency_cm-1": 423, "symmetry": "A″ (∥ b)", "relative_intensity": 1, "raman_active": true, "kinetic_energy": "O 66%, Al 18%"}, {"frequency_cm-1": 428, "symmetry": "A″ (∥ b)", "relative_intensity": 9, "raman_active": true, "kinetic_energy": "O 51%, Al 35%"}, {"frequency_cm-1": 440, "symmetry": "A′ (⊥ b)", "relative_intensity": 55, "raman_active": true, "kinetic_energy": "O 72%, Al 22%"}, {"frequency_cm-1": 469, "symmetry": "A″ (∥ b)", "relative_intensity": 59, "raman_active": true, "kinetic_energy": "O 70%, Al 19%"}, {"frequency_cm-1": 475, "symmetry": "A′ (⊥ b)", "relative_intensity": 27, "raman_active": true, "kinetic_energy": "O 80%"}, {"frequency_cm-1": 493, "symmetry": "A″ (∥ b)", "relative_intensity": 21, "raman_active": true, "kinetic_energy": "O 60%, Al 28%"}, {"frequency_cm-1": 519, "symmetry": "A″ (∥ b)", "relative_intensity": 3, "raman_active": true, "kinetic_energy": "O 65%, Al 30%"}, {"frequency_cm-1": 521, "symmetry": "A′ (⊥ b)", "relative_intensity": 4, "raman_active": true, "kinetic_energy": "O 84%"}, {"frequency_cm-1": 546, "symmetry": "A′ (⊥ b)", "relative_intensity": 6, "raman_active": true, "kinetic_energy": "O 57%, Si 28%, Al 15%"}, {"frequency_cm-1": 550, "symmetry": "A″ (∥ b)", "relative_intensity": 0, "raman_active": true, "kinetic_energy": "O 82%"}, {"frequency_cm-1": 564, "symmetry": "A′ (⊥ b)", "relative_intensity": 39, "raman_active": true, "kinetic_energy": "Al 65%, O 31%"}, {"frequency_cm-1": 568, "symmetry": "A″ (∥ b)", "relative_intensity": 2, "raman_active": true, "kinetic_energy": "O 76%, Al 22%"}, {"frequency_cm-1": 574, "symmetry": "A″ (∥ b)", "relative_intensity": 15, "raman_active": true, "kinetic_energy": "O 66%, Al 24%"}, {"frequency_cm-1": 628, "symmetry": "A′ (⊥ b)", "relative_intensity": 4, "raman_active": true, "kinetic_energy": "O 53%, Al 40%"}, {"frequency_cm-1": 644, "symmetry": "A″ (∥ b)", "relative_intensity": 5, "raman_active": true, "kinetic_energy": "Al 63%, O 28%"}, {"frequency_cm-1": 666, "symmetry": "A′ (⊥ b)", "relative_intensity": 0, "raman_active": true, "kinetic_energy": "O 66%, Si 23%"}, {"frequency_cm-1": 725, "symmetry": "A″ (∥ b)", "relative_intensity": 4, "raman_active": true, "kinetic_energy": "O 83%, Al 16%"}, {"frequency_cm-1": 727, "symmetry": "A″ (∥ b)", "relative_intensity": 0, "raman_active": true, "kinetic_energy": "Si 75%, O 19%", "motion": "stretches Si–O"}, {"frequency_cm-1": 749, "symmetry": "A′ (⊥ b)", "relative_intensity": 100, "raman_active": true, "kinetic_energy": "O 63%, Al 33%"}, {"frequency_cm-1": 828, "symmetry": "A′ (⊥ b)", "relative_intensity": 10, "raman_active": true, "kinetic_energy": "O 77%, Al 23%"}, {"frequency_cm-1": 832, "symmetry": "A″ (∥ b)", "relative_intensity": 18, "raman_active": true, "kinetic_energy": "O 72%, Al 27%"}, {"frequency_cm-1": 863, "symmetry": "A′ (⊥ b)", "relative_intensity": 36, "raman_active": true, "kinetic_energy": "O 73%, Al 27%"}, {"frequency_cm-1": 879, "symmetry": "A″ (∥ b)", "relative_intensity": 27, "raman_active": true, "kinetic_energy": "O 81%, Si 17%", "motion": "stretches Si–O"}, {"frequency_cm-1": 921, "symmetry": "A″ (∥ b)", "relative_intensity": 11, "raman_active": true, "kinetic_energy": "O 84%, Al 16%"}, {"frequency_cm-1": 931, "symmetry": "A′ (⊥ b)", "relative_intensity": 63, "raman_active": true, "kinetic_energy": "O 79%, Si 21%", "motion": "stretches Si–O"}, {"frequency_cm-1": 969, "symmetry": "A′ (⊥ b)", "relative_intensity": 31, "raman_active": true, "kinetic_energy": "O 66%, Si 31%", "motion": "stretches Si–O"}, {"frequency_cm-1": 1022, "symmetry": "A′ (⊥ b)", "relative_intensity": 29, "raman_active": true, "kinetic_energy": "O 62%, Si 38%", "motion": "stretches Si–O"}, {"frequency_cm-1": 1025, "symmetry": "A″ (∥ b)", "relative_intensity": 29, "raman_active": true, "kinetic_energy": "O 84%, Si 15%", "motion": "stretches Si–O"}, {"frequency_cm-1": 1033, "symmetry": "A″ (∥ b)", "relative_intensity": 23, "raman_active": true, "kinetic_energy": "O 62%, Si 37%", "motion": "stretches Si–O"}]}, "ground_state": {"method": "r²SCAN", "program": "dft", "energy_above_hull_meV_per_atom": 56, "magnetic_order": "none"}, "notes_on_the_results": {"notes": ["The Born charges, as means over directions and each element's atoms, are 2.41 for Ca, 2.83 for Al, 3.35 for Si and −1.90 for O. A line's dipole needn't follow from the mean Born charges, since their principal values run from −2.77 to −1.39 for O.", "The remaining notes are on the crystal's structure and ground state.", "Another structure of this formula, one from the Materials Project in space group C2, lies 36 meV per atom below the crystal."]}, "run_times": {"this_property": ["r²SCAN DFPT Γ-point phonons, permittivity and Born charges with their ground state (20 atoms, 45 k-points, further k-points of its own for the field's response): 30 s on 16 vCPUs (AMD EPYC)."]}}